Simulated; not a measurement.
{"formula": "Ca2YSe3", "space_group": "Immm", "property": "Bader charges", "method": {"name": "r²SCAN+rVV10, with Bader's analysis of the density", "program": "our DFT code", "known_error": "In our tests on over 100 crystals, our DFT code's and VASP's mean charges of an element differed by 0.01 e in the median, and by about 0.3 e at most, in perchlorates, where our DFT code's match a calculation with all the electrons."}, "notes": ["A Bader charge is not an oxidation state: in a salt it's usually smaller, and in an alloy it also counts how the atoms share the space.", "Our own script averages the atoms' charges, and gives any maximum of the density on a bond between two like atoms of a non-metal or metalloid to those atoms.", "Electrons between the atoms, as in an electride, count as an atom's unless the density has a maximum there."], "caution": "The crystal's structure or ground state is in some doubt; see the notes after the results.", "structure": {"cell": {"a": 4.108, "b": 5.821, "c": 12.414}, "sites": [["Ca", "4i", 0, 0, 0.3321], ["Y", "2a", 0, 0, 0], ["Se", "2d", 0.5, 0, 0.5], ["Se", "4j", 0.5, 0, 0.1639]], "relaxed_in": "r²SCAN+rVV10", "starting_structure": "a calculated one from the Alexandria database"}, "values": {"mean_charges_e": {"Ca": 1.44, "Y": 1.8, "Se": -1.56}, "mean_basin_volumes_Å3": {"Ca": 13.6, "Y": 16.2, "Se": 35.0}}, "ground_state": {"method": "r²SCAN+rVV10", "program": "our DFT code", "energy_above_hull_meV_per_atom": 20, "magnetic_order": "none"}, "notes_on_the_results": {"notes": ["The remaining notes are on the crystal's structure and ground state.", "Another structure of this formula, one from OQMD in space group P-3m1, lies 10 meV per atom below the crystal."]}, "run_times": {"this_property": ["Our DFT code, r²SCAN+rVV10 single point with Bader charges (6 atoms, 576 k-points): 17 s on 4 vCPUs (AMD EPYC)."]}}